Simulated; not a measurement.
{"material": "amorphous SiO₂/largely crystalline HfO₂ with an oxide layer of 50% Be and 50% Nb, at 10.9×10¹⁴ cations/cm²", "family": "thinner and thicker dipole layers between amorphous silica and largely crystalline hafnia", "design": {"dopant": "Nb", "codopant": "Be", "share": 50, "cations": 12}, "added_cations_1e14_per_cm2": {"Be": 5.44, "Nb": 5.44}, "method": "Learned potentials made this structure. NEP89 quenched the two films, and PET-MAD relaxed them, and then, with every mass set to 25 u, melted the middle of the stack at 5000 K, held it at 3200 K for 4.5 ps, cooled it to 1400 K in 9 ps and then to 100 K, and relaxed it. r²SCAN at 500 eV (PAW, Γ point, dipole correction) then relaxed it for up to 12 steps, towards 0.12 eV/Å. Atoms tagged 0 stayed where the potentials put them, and those tagged 2 moved as one body. The undoped stacks' and crystalline oxides' values were calculated beforehand in the DFT code, with the same PAW files. A threshold shift is the vacuum step of a blank, which is the same stack with a layer of HfO₂, less this stack's. The blank's layer has as many cations as this one. What HSE06 adds to the blank is taken from a blank with eight. No cell was tested for whether bonds still join the silica to the hafnia.", "check_against_measurements": "At this dose the method failed its check. With La, Al and Y, mean shifts from the blank were 0.37 V off, where predicting no shift gives 0.29, though the three came out in the measured order. From the stack with no layer, which wasn't the check's zero, they were 0.20 V off. The measured values were interpolated or scaled from other doses, and the other elements and quantities are unchecked at this one. No measured shift was compared for Be. No measured shift was compared for Nb.", "limits": "There is no silicon channel, gate metal or fixed charge, and the layer was put at the interface by hand. The potentials have no explicit long-range electrostatics. PET-MAD's energies favour large dipoles more than r²SCAN's do, so it probably exaggerates differences between layers. The slab's free faces can set its gap. The melt's height is fixed by an assumed volume for each oxide, which the added thickness mostly repeats.", "note": "This is one small glass. Its step scatters from glass to glass by 0.6 to 1.2 V, depending on the layer, so only the mean of many is a prediction. A state's shares are as the DFT code divides it among the atoms, and another division would give other shares.", "zero_of_the_shifts": "The blank only adds HfO₂ to HfO₂, which should shift nothing, yet its vacuum step lies 0.41 ± 0.05 V from that of the stack with no layer, for an unknown cause. So the zero of these shifts is unsure by about that much, and those from the blank were mostly more negative than the measured ones. This layer's mean shift is negative from the blank and positive from the stack with no layer, so the calculation doesn't show which way it moves a threshold.", "threshold_shift_of_all_cells_V": {"mean": -0.128, "standard_error": 0.07, "cells": 126, "mean_from_the_stack_with_no_layer": 0.292}, "r2SCAN": {"vacuum_step_hafnia_less_silica_eV": -3.64, "slab_gap_eV": 1.103, "highest_filled_state_shares": {"O": 0.94, "Si": 0.04, "Hf": 0.0, "Be": 0.02, "Nb": 0.0}, "lowest_empty_state_shares": {"O": 0.31, "Si": 0.0, "Hf": 0.03, "Be": 0.0, "Nb": 0.65}, "threshold_shift_V": 1.923, "largest_force_left_eV_per_angstrom": 0.027, "dopants": {"Be": {"effective_coordination_number": 3.25, "oxygen_bond_angstrom": 1.586, "share_of_its_oxygens_on_Si": 0.41, "share_of_its_oxygens_on_Hf": 0.47}, "Nb": {"effective_coordination_number": 4.86, "oxygen_bond_angstrom": 1.935, "share_of_its_oxygens_on_Si": 0.15, "share_of_its_oxygens_on_Hf": 0.74}}, "Si_O_Si_bridges": 41, "oxygens_on_one_Si": 14, "O_O_bonds": 0}, "structure_from_the_learned_potentials": {"cell_angstrom": [10.5, 10.5, 30.0], "elements": "O O Si O O O O O O Si Si Si Si O O Si O Si O O O Si Si O O Si O O Si O O O O Si O Si Si O O Si O O O O O O O O Si O O O Si O O O O Si Si Si Si O Si Si O O O O O Si O O Hf O O Hf O Hf Hf O O O Hf Hf O O Hf O Hf O Hf O O O Hf O Hf O O O O O Hf O O O O O O O O O O O O O O O O Hf O O Hf Hf O O O Hf O O Hf Hf O O O Hf O O Hf Hf O Hf Hf Hf O O Be O O O O O Be O O Nb Nb O Nb O Be O O Nb O Be Be O O O Nb O O Nb O Be O", "tags": "110010010100100011101110111010101001111001101001011001010110000100111010212121212121211122222212111112212222111211112111111211222211222212212122111111111111111111111111111111111", "positions_angstrom": [[7.377, 0.576, 14.744], [4.311, 8.469, 10.071], [0.344, 5.976, 6.394], [9.718, 9.804, 5.582], [6.14, 6.054, 10.63], [4.152, 6.838, 8.08], [7.251, 0.693, 5.466], [0.778, 4.27, 12.607], [0.529, 8.757, 7.701], [6.578, 10.426, 11.606], [0.458, 9.596, 9.073], [3.5, 6.407, 6.653], [4.874, 5.396, 11.374], [6.832, 5.11, 6.944], [0.654, 3.058, 8.125], [5.507, 4.121, 6.812], [6.714, 10.411, 9.97], [9.092, 8.992, 11.325], [8.175, 5.584, 9.34], [6.113, 8.684, 8.086], [0.773, 2.318, 10.76], [7.751, 6.076, 10.802], [0.695, 5.708, 13.223], [4.323, 5.068, 6.196], [1.34, 6.796, 12.173], [1.394, 8.349, 11.699], [1.633, 5.588, 14.691], [5.189, 3.599, 8.32], [1.213, 2.089, 9.269], [5.562, 2.706, 5.94], [9.827, 6.281, 13.858], [8.28, 10.356, 7.67], [6.214, 1.365, 12.302], [6.818, 10.139, 8.353], [4.544, 0.043, 5.55], [6.148, 1.038, 15.61], [4.087, 3.282, 9.49], [5.493, 9.304, 12.153], [9.518, 9.472, 9.846], [5.759, 1.071, 6.103], [3.595, 9.379, 7.7], [4.292, 6.742, 12.126], [8.263, 5.185, 12.01], [9.48, 6.137, 7.323], [4.712, 0.324, 15.126], [8.721, 3.647, 7.674], [3.735, 7.748, 5.691], [1.446, 8.783, 10.111], [0.486, 8.895, 6.066], [9.964, 0.196, 15.18], [8.323, 7.582, 11.112], [1.92, 6.02, 6.871], [4.563, 8.34, 8.504], [5.335, 4.136, 12.346], [1.916, 9.595, 5.622], [10.08, 2.009, 13.158], [0.292, 7.362, 5.497], [4.273, 8.332, 11.676], [5.05, 2.515, 12.151], [8.717, 0.44, 6.198], [3.476, 9.358, 6.072], [0.119, 4.393, 5.915], [10.071, 3.192, 6.909], [10.348, 1.786, 14.677], [9.642, 1.796, 6.196], [0.574, 0.648, 8.697], [2.842, 8.894, 12.248], [10.467, 8.963, 12.237], [2.812, 2.422, 9.002], [8.234, 5.179, 7.811], [8.061, 9.972, 12.111], [5.866, 0.78, 7.7], [6.76, 5.835, 23.007], [5.22, 5.174, 18.649], [5.011, 6.948, 22.716], [3.331, 1.393, 19.035], [6.759, 4.462, 24.479], [5.092, 4.046, 20.372], [1.513, 3.171, 24.107], [4.987, 0.091, 19.068], [3.262, 4.462, 24.478], [6.794, 0.238, 20.844], [8.512, 8.422, 24.103], [9.176, 7.33, 16.933], [1.514, 9.677, 22.52], [8.621, 0.355, 18.99], [6.829, 6.738, 19.19], [8.955, 7.718, 19.001], [3.26, 5.835, 23.004], [3.261, 9.712, 24.479], [10.261, 0.588, 23.003], [10.261, 4.465, 24.48], [3.261, 2.021, 24.534], [6.761, 7.271, 24.532], [1.466, 9.288, 20.531], [1.513, 4.426, 22.523], [3.112, 6.801, 19.088], [6.541, 0.764, 17.138], [6.774, 5.466, 20.855], [1.155, 7.636, 19.119], [4.943, 2.637, 18.638], [8.509, 4.426, 22.524], [8.512, 3.171, 24.107], [6.882, 8.243, 20.569], [10.261, 2.023, 24.531], [3.26, 7.271, 24.53], [5.011, 1.7, 22.716], [10.261, 7.274, 24.531], [10.279, 5.609, 20.682], [3.076, 0.269, 20.762], [7.083, 7.372, 17.316], [8.51, 9.676, 22.519], [3.239, 0.888, 17.021], [10.268, 0.364, 20.923], [6.907, 2.975, 20.267], [0.946, 10.304, 18.79], [8.511, 6.951, 22.715], [3.322, 5.521, 20.781], [3.284, 3.785, 16.33], [3.357, 2.029, 15.097], [4.988, 7.647, 19.091], [3.343, 2.954, 20.538], [8.633, 4.18, 20.343], [6.761, 0.586, 23.006], [9.184, 2.879, 18.555], [8.214, 5.656, 15.95], [10.26, 9.714, 24.473], [1.512, 8.421, 24.103], [5.011, 9.673, 22.522], [1.513, 1.703, 22.716], [8.567, 9.374, 20.453], [1.63, 4.061, 20.364], [5.012, 4.424, 22.521], [6.762, 2.021, 24.532], [6.762, 9.712, 24.478], [5.012, 8.419, 24.105], [5.554, 5.548, 15.904], [8.511, 1.702, 22.715], [3.261, 0.586, 23.007], [4.992, 9.2, 20.469], [1.511, 6.951, 22.714], [6.68, 1.292, 19.026], [10.26, 5.837, 23.007], [5.012, 3.17, 24.105], [3.0, 6.56, 16.932], [10.481, 5.513, 16.992], [1.207, 8.858, 17.949], [4.936, 8.3, 15.545], [2.019, 5.004, 18.651], [0.242, 8.612, 16.729], [1.404, 1.985, 15.103], [2.075, 9.584, 15.201], [0.541, 9.639, 15.59], [7.102, 6.794, 13.788], [3.858, 2.216, 13.229], [1.895, 5.237, 16.481], [5.275, 4.088, 16.925], [5.426, 2.57, 15.581], [3.56, 9.545, 16.216], [2.864, 8.878, 17.829], [8.458, 6.026, 13.248], [3.17, 8.21, 20.668], [8.29, 5.252, 18.67], [6.518, 7.271, 15.404], [10.228, 8.309, 21.019], [8.462, 10.068, 15.052], [0.344, 2.896, 12.109], [8.24, 8.545, 15.532], [10.321, 2.952, 20.716], [3.848, 4.712, 10.288], [10.304, 1.479, 19.327], [7.058, 3.534, 17.153], [1.469, 2.366, 18.9], [8.846, 4.177, 16.884], [4.722, 2.291, 10.594], [10.275, 7.111, 19.951], [9.557, 2.889, 15.714]]}, "structure_after_r2SCAN": {"cell_angstrom": [10.5, 10.5, 30.0], "elements": "O O Si O O O O O O Si Si Si Si O O Si O Si O O O Si Si O O Si O O Si O O O O Si O Si Si O O Si O O O O O O O O Si O O O Si O O O O Si Si Si Si O Si Si O O O O O Si O O Hf O O Hf O Hf Hf O O O Hf Hf O O Hf O Hf O Hf O O O Hf O Hf O O O O O Hf O O O O O O O O O O O O O O O O Hf O O Hf Hf O O O Hf O O Hf Hf O O O Hf O O Hf Hf O Hf Hf Hf O O Be O O O O O Be O O Nb Nb O Nb O Be O O Nb O Be Be O O O Nb O O Nb O Be O", "tags": "110010010100100011101110111010101001111001101001011001010110000100111010212121212121211122222212111112212222111211112111111211222211222212212122111111111111111111111111111111111", "positions_angstrom": [[7.691, 0.464, 14.604], [4.352, 8.426, 10.084], [0.344, 5.976, 6.394], [9.718, 9.804, 5.582], [6.262, 6.016, 10.776], [4.152, 6.838, 8.08], [7.251, 0.693, 5.466], [0.997, 4.191, 12.622], [0.529, 8.757, 7.701], [6.652, 10.354, 11.601], [0.458, 9.596, 9.073], [3.5, 6.407, 6.653], [4.958, 5.347, 11.419], [6.832, 5.11, 6.944], [0.654, 3.058, 8.125], [5.507, 4.121, 6.812], [6.754, 10.376, 9.978], [9.177, 8.912, 11.344], [8.185, 5.565, 9.338], [6.113, 8.684, 8.086], [0.854, 2.307, 10.727], [7.876, 5.982, 10.833], [0.932, 5.665, 13.129], [4.323, 5.068, 6.196], [1.461, 6.741, 12.021], [1.48, 8.327, 11.642], [1.964, 5.597, 14.551], [5.189, 3.599, 8.32], [1.249, 2.079, 9.23], [5.562, 2.706, 5.94], [10.084, 6.225, 13.827], [8.28, 10.356, 7.67], [6.316, 1.307, 12.292], [6.818, 10.139, 8.353], [4.544, 0.043, 5.55], [6.449, 0.921, 15.444], [4.125, 3.26, 9.489], [5.563, 9.244, 12.172], [9.544, 9.429, 9.87], [5.759, 1.071, 6.103], [3.595, 9.379, 7.7], [4.356, 6.697, 12.163], [8.491, 5.052, 11.971], [9.48, 6.137, 7.323], [5.009, 0.203, 14.989], [8.721, 3.647, 7.674], [3.735, 7.748, 5.691], [1.5, 8.82, 10.09], [0.486, 8.895, 6.066], [10.266, 0.061, 15.073], [8.484, 7.466, 11.183], [1.92, 6.02, 6.871], [4.563, 8.34, 8.504], [5.426, 4.068, 12.372], [1.916, 9.595, 5.622], [10.317, 1.894, 13.102], [0.292, 7.362, 5.497], [4.338, 8.281, 11.68], [5.163, 2.457, 12.099], [8.717, 0.44, 6.198], [3.476, 9.358, 6.072], [0.119, 4.393, 5.915], [10.071, 3.192, 6.909], [10.614, 1.657, 14.602], [9.642, 1.796, 6.196], [0.574, 0.648, 8.697], [2.907, 8.858, 12.247], [10.56, 8.898, 12.249], [2.849, 2.415, 8.998], [8.234, 5.179, 7.811], [8.124, 9.869, 12.12], [5.866, 0.78, 7.7], [7.146, 5.692, 22.831], [5.577, 5.064, 18.492], [5.397, 6.806, 22.54], [3.704, 1.269, 18.89], [7.144, 4.319, 24.303], [5.463, 3.926, 20.194], [1.898, 3.029, 23.931], [5.365, -0.009, 18.944], [3.648, 4.32, 24.302], [7.197, 0.115, 20.668], [8.897, 8.279, 23.927], [9.52, 7.217, 16.737], [1.899, 9.534, 22.344], [9.0, 0.26, 18.806], [7.182, 6.623, 19.022], [9.342, 7.611, 18.828], [3.646, 5.692, 22.829], [3.646, 9.569, 24.303], [10.647, 0.446, 22.827], [10.647, 4.322, 24.304], [3.647, 1.879, 24.358], [7.147, 7.129, 24.356], [1.847, 9.155, 20.353], [1.898, 4.283, 22.347], [3.48, 6.688, 18.918], [6.835, 0.629, 16.977], [7.15, 5.343, 20.694], [1.519, 7.514, 18.962], [5.296, 2.531, 18.478], [8.895, 4.284, 22.348], [8.897, 3.028, 23.931], [7.258, 8.126, 20.398], [10.647, 1.881, 24.355], [3.646, 7.128, 24.354], [5.397, 1.557, 22.541], [10.647, 7.132, 24.355], [10.641, 5.496, 20.511], [3.437, 0.135, 20.607], [7.442, 7.31, 17.181], [8.895, 9.533, 22.343], [3.59, 0.768, 16.914], [10.644, 0.244, 20.756], [7.281, 2.86, 20.086], [1.283, 10.188, 18.624], [8.896, 6.808, 22.54], [3.696, 5.39, 20.617], [3.61, 3.689, 16.178], [3.595, 1.898, 15.02], [5.35, 7.535, 18.93], [3.719, 2.827, 20.39], [9.008, 4.062, 20.171], [7.146, 0.443, 22.831], [9.57, 2.798, 18.412], [8.506, 5.549, 15.818], [10.646, 9.572, 24.297], [1.898, 8.279, 23.927], [5.396, 9.53, 22.346], [1.898, 1.56, 22.54], [8.949, 9.247, 20.262], [2.012, 3.931, 20.184], [5.398, 4.281, 22.345], [7.148, 1.879, 24.357], [7.147, 9.57, 24.302], [5.397, 8.276, 23.93], [5.89, 5.438, 15.78], [8.896, 1.56, 22.54], [3.646, 0.443, 22.831], [5.368, 9.068, 20.301], [1.896, 6.809, 22.539], [7.053, 1.185, 18.84], [10.646, 5.694, 22.831], [5.398, 3.028, 23.929], [3.335, 6.486, 16.782], [10.821, 5.369, 16.822], [1.562, 8.732, 17.794], [5.252, 8.186, 15.439], [2.388, 4.89, 18.486], [0.602, 8.479, 16.575], [1.642, 1.893, 15.112], [2.399, 9.524, 15.08], [0.866, 9.524, 15.45], [7.373, 6.689, 13.67], [3.96, 2.12, 13.156], [2.242, 5.153, 16.303], [5.607, 3.953, 16.755], [5.728, 2.45, 15.424], [3.892, 9.422, 16.082], [3.217, 8.79, 17.732], [8.739, 5.936, 13.162], [3.546, 8.077, 20.518], [8.641, 5.147, 18.512], [6.838, 7.172, 15.28], [10.604, 8.188, 20.863], [8.777, 9.943, 14.86], [0.507, 2.846, 12.076], [8.567, 8.43, 15.359], [10.689, 2.822, 20.575], [3.928, 4.674, 10.34], [10.674, 1.365, 19.17], [7.384, 3.399, 17.021], [1.843, 2.247, 18.758], [9.17, 4.08, 16.75], [4.814, 2.254, 10.555], [10.641, 7.002, 19.782], [9.793, 2.74, 15.617]]}, "run_times": ["melt and quench of 2 cells with the learned potential PET-MAD, 64 runs (177 atoms): 2,100 to 5,420 s each on 4 vCPUs (AMD EPYC, Intel Xeon).", "r²SCAN relaxation, 127 runs (177 atoms): 115 to 738 s each on 16 vCPUs (AMD EPYC, Intel Xeon).", "HSE06 single point, 4 runs (177 atoms): 435 to 541 s each on 16 vCPUs (AMD EPYC)."]}